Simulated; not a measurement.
{"formula": "Mg8Ni2In3", "space_group": "Cmmm", "property": "orbital make-up of the electronic states", "method": {"name": "r²SCAN, with Löwdin's projections of the states", "program": "our DFT code", "known_error": "In our tests on 61 crystals, our DFT code and VASP agreed within 0.05 eV on a centre and 1 point on a share nine times in ten, but another choice of orbitals often changes a share by 10 to 60% of itself, and typically moves a centre by 0.1 eV, or by 0.3 for an early metal's d and 0.7 for a metal's p."}, "notes": ["Our DFT code projects the states on free atoms' orbitals, made orthogonal by Löwdin's method, and our own script averages over energy, so counts and shares are approximate.", "A shell's centre is the mean energy of the middle 80% of its filled states, over all its element's atoms, and its marks are the means around their 10% and 90% points. Its count includes its share of the bonds, so a formally empty shell has one too.", "Energies are from the Fermi level, and states are counted down to −12 eV, or −17 for In 5s and In 5p. A shell may have gaps between its marks, so its centre is a mean and needn't be a level. Weight in a distant band can pull a mark far out, and the centre too.", "Densities of states are of both spins, and are converged to about 5%, except beside narrow peaks and in dips. Those at the Fermi level are averaged over about 0.1 eV, so beside a steep edge they take in its tail.", "These states are calculated without spin–orbit coupling, which would split In 5p."], "caution": "Some of these results are doubtful; see the notes after them.", "structure": {"cell": {"a": 8.363, "b": 14.03, "c": 4.681}, "sites": [["Mg", "4i", 0, 0.1821, 0], ["Mg", "4i", 0, 0.377, 0], ["Mg", "8q", 0.2162, 0.1447, 0.5], ["Ni", "4j", 0, 0.2842, 0.5], ["In", "2c", 0.5, 0, 0.5], ["In", "4g", 0.1887, 0, 0]], "relaxed_in": "r²SCAN", "starting_structure": "a calculated one from the Alexandria database"}, "values": {"filled_shells": {"Ni 3d": {"electrons_per_atom": 9.2, "centre_eV": -1.46, "lower_mark_eV": -2.0, "upper_mark_eV": -0.9}, "In 5s": {"electrons_per_atom": 1.6, "centre_eV": -5.43, "lower_mark_eV": -8.1, "upper_mark_eV": -1.7}, "In 5p": {"electrons_per_atom": 3.1, "centre_eV": -2.56, "lower_mark_eV": -6.0, "upper_mark_eV": -0.4}}, "states_at_the_fermi_level_per_eV_per_atom": 0.37, "mean_states_per_eV_per_atom_in_ranges_from_the_fermi_level": {"−1.5 to 0 eV": 0.85, "−0.3 to 0 eV": 0.45, "0 to 0.3 eV": 0.34, "0 to 1.5 eV": 0.35}, "shares_at_the_fermi_level_percent": {"In 5p": 39, "Ni 3d": 14, "In 5s": 5, "the rest": 42}, "states_at_the_fermi_level_per_eV_per_atom_of_its_element": {"Ni 3d": 0.33, "In 5s": 0.084, "In 5p": 0.63}}, "ground_state": {"method": "r²SCAN", "program": "our DFT code", "energy_above_hull_meV_per_atom": 109, "magnetic_order": "none"}, "notes_on_the_results": {"notes": ["Within 1.5 eV of the Fermi level the density of states, per eV and atom and averaged over about 0.1 eV, is highest (1.95) at −1.30 eV. It stays above half of that from −1.98 to −1.07 eV, which reaches beyond those 1.5 eV. Within 1.5 eV of the Fermi level it is lowest (0.30) at +0.30 eV.", "The rest of the states lies in shells that aren't named, such as most elements' outer s, or in no orbital, as between the atoms. At the Fermi level it is so large that the named shells are a poor description. Most metals' empty p shells aren't projected on, so their neighbours' counts and shares take in part of that weight."]}, "run_times": {"this_property": ["Our DFT code, r²SCAN single point with density of states (13 atoms, 200 k-points, 1,134-point k-mesh for the density of states): 30 s on 16 vCPUs (AMD EPYC)."]}}